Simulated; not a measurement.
{"formula": "BaRhPdBi2", "space_group": "P2_1/m", "property": "Bader charges", "method": {"name": "r²SCAN+rVV10, with Bader's analysis of the density", "program": "our DFT code", "known_error": "In our tests on over 100 crystals, our DFT code's and VASP's mean charges of an element differed by 0.01 e in the median, and by about 0.3 e at most, in perchlorates, where our DFT code's match a calculation with all the electrons."}, "notes": ["Sites are numbered by element in the order of the structure's list, and are given only where an element's atoms differ by 0.05 e or more.", "A Bader charge is not an oxidation state: in a salt it's usually smaller, and in an alloy it also counts how the atoms share the space.", "Our own script averages the atoms' charges, and gives any maximum of the density on a bond between two like atoms of a non-metal or metalloid to those atoms.", "Electrons between the atoms, as in an electride, count as an atom's unless the density has a maximum there.", "The values leave out spin–orbit coupling."], "structure": {"cell": {"a": 4.92, "b": 4.872, "c": 10.545, "beta": 91.39}, "sites": [["Ba", "2e", 0.24, 0.25, 0.2451], ["Rh", "2e", 0.2571, 0.25, 0.6184], ["Pd", "2e", 0.8034, 0.25, 0.0012], ["Bi", "2e", 0.2861, 0.25, 0.8748], ["Bi", "2e", 0.7516, 0.25, 0.5006]], "relaxed_in": "r²SCAN+rVV10", "starting_structure": "a calculated one, made by putting other elements into a structure from the Materials Project or the Crystallography Open Database and relaxing it with the learned potential PET-OMat"}, "values": {"mean_charges_e": {"Ba": 1.27, "Rh": -0.75, "Pd": -0.55, "Bi": 0.02}, "charges_of_unlike_sites_e": {"Bi1": -0.02, "Bi2": 0.05}, "mean_basin_volumes_Å3": {"Ba": 26.2, "Rh": 23.3, "Pd": 22.4, "Bi": 27.2}}, "ground_state": {"method": "r²SCAN+rVV10", "program": "our DFT code", "energy_above_hull_meV_per_atom": 0, "magnetic_order": "none"}, "run_times": {"this_property": ["Our DFT code, r²SCAN+rVV10 single point with Bader charges (10 atoms, 360 k-points): 20 s on 16 vCPUs (AMD EPYC)."]}}